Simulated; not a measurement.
{"formula": "MnPd6Ga5", "space_group": "Cmmm", "property": "orbital make-up of the electronic states", "method": {"name": "r²SCAN, with Löwdin's projections of the states", "program": "our DFT code", "known_error": "In our tests on 61 crystals, our DFT code and VASP agreed within 0.05 eV on a centre and 1 point on a share nine times in ten, but another choice of orbitals often changes a share by 10 to 60% of itself, and typically moves a centre by 0.1 eV, or by 0.3 for an early metal's d and 0.7 for a metal's p."}, "notes": ["Our DFT code projects the states on free atoms' orbitals, made orthogonal by Löwdin's method, and our own script averages over energy, so counts and shares are approximate.", "A shell's centre is the mean energy of the middle 80% of its filled states, over all its element's atoms, and its marks are the means around their 10% and 90% points. Its count includes its share of the bonds, so a formally empty shell has one too.", "Energies are from the Fermi level, and states are counted down to −12 eV, or −17 for Ga 4s and Ga 4p. A shell may have gaps between its marks, so its centre is a mean and needn't be a level. Weight in a distant band can pull a mark far out, and the centre too.", "Densities of states are of both spins, and are converged to about 5%, except beside narrow peaks and in dips. Those at the Fermi level are averaged over about 0.1 eV, so beside a steep edge they take in its tail.", "The rest of the states lies in shells that aren't named, such as most elements' outer s, or in no orbital, as between the atoms. Most metals' empty p shells aren't projected on, so their neighbours' counts and shares take in part of that weight.", "The remaining notes are on the crystal's structure and ground state.", "r²SCAN can give a metal moments that are too large, or that the real one lacks, and can choose the wrong order."], "values": {"filled_shells": {"Mn 3d": {"electrons_per_atom": 5.4, "centre_eV": -3.49, "lower_mark_eV": -5.2, "upper_mark_eV": -1.8}, "Pd 4d": {"electrons_per_atom": 9.3, "centre_eV": -3.71, "lower_mark_eV": -5.6, "upper_mark_eV": -2.0}, "Ga 4s": {"electrons_per_atom": 1.1, "centre_eV": -7.64, "lower_mark_eV": -9.8, "upper_mark_eV": -2.5}, "Ga 4p": {"electrons_per_atom": 2.2, "centre_eV": -4.16, "lower_mark_eV": -8.1, "upper_mark_eV": -0.6}}, "states_at_the_fermi_level_per_eV_per_atom": 0.34, "mean_states_per_eV_per_atom_in_ranges_from_the_fermi_level": {"−1.5 to 0 eV": 0.39, "−0.3 to 0 eV": 0.37, "0 to 0.3 eV": 0.36, "0 to 1.5 eV": 0.35}, "shares_at_the_fermi_level_percent": {"Ga 4p": 38, "Pd 4d": 33, "Ga 4s": 12, "Mn 3d": 6, "the rest": 11}, "states_at_the_fermi_level_per_eV_per_atom_of_its_element": {"Mn 3d": 0.27, "Pd 4d": 0.23, "Ga 4s": 0.095, "Ga 4p": 0.31}}, "structure": {"cell": {"a": 4.345, "b": 13.055, "c": 6.161}, "sites": [["Mn", "2a", 0, 0, 0], ["Pd", "4l", 0, 0.5, 0.2617], ["Pd", "8n", 0, 0.172, 0.2506], ["Ga", "2d", 0, 0, 0.5], ["Ga", "4i", 0, 0.3404, 0], ["Ga", "4j", 0, 0.3346, 0.5]], "relaxed_in": "r²SCAN", "starting_structure": "a calculated one from the Alexandria database"}, "ground_state": {"method": "r²SCAN", "program": "our DFT code", "energy_above_hull_meV_per_atom": 65, "magnetic_order": "ferromagnetic"}, "notes_on_the_results": {"notes": ["Within 1.5 eV of the Fermi level the density of states, per eV and atom and averaged over about 0.1 eV, is highest (0.61) at −0.85 eV. It stays above half of that from −1.08 to +0.53 eV. Within 1.5 eV of the Fermi level it is lowest (0.18) at −1.40 eV."]}, "run_times": {"this_property": ["Our DFT code, r²SCAN single point with density of states, 2 runs (12 atoms, 2,816-point k-mesh for the density of states, spin-polarised): 3.0 min (486 k-points) and 5.5 min (1,521 k-points) on 16 vCPUs (Intel Xeon)."]}}